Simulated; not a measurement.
{"formula": "CrSe2", "space_group": "P6_3/mmc", "property": "one free layer's structure and bands, and the energy to peel it off the crystal", "method": {"name": "r²SCAN+rVV10, with HSE06 for the gap that is marked so", "program": "dft", "known_error": "Layers with moments or a Hubbard U are all but untested against measurement, and in our tests of r²SCAN+rVV10 on others its exfoliation energies lay within the wide scatter of measurements for three crystals and 35% under the one measurement for a fourth, the gaps of 11 monolayers were on average a fifth narrower than tunnelling spectra give on a substrate (which itself narrows them), and the ionisation energies of three dichalcogenides were within 0.15 eV of the usual values on a substrate, so that with the narrow gaps their affinities came out 0.4 to 0.6 eV too large, while wide-gap BN's ionisation energy was 1.5 eV too small. Those tests were all without HSE06."}, "notes": ["The gap is called direct or indirect in the zone of the layer's magnetic cell.", "Here k is in the reciprocal vectors of the layer's cell.", "The layer's values leave out spin–orbit coupling.", "The free layer keeps the order of spins that it has within the crystal, and no other was tried.", "The crystal's spins or orbitals distort it. The bulk structure given here averages that out, but the layer keeps it, and its strain and contacts are counted from the distorted crystal.", "The shortest contact between the crystal's layers is Se–Se.", "The layer was relaxed with about 14 Å of vacuum between its images, keeping its symmetry, and wasn't tested for distortions or unstable vibrations. Its cell is converged to about 0.3% by its stress, with any steps made between relaxations in fixed cells.", "The space group and the ground state are the bulk crystal's, as are the sizes of the errors in the later notes, though their warnings about the method hold for the layer too.", "The remaining notes are on the crystal's structure and ground state.", "Without a U, the gap in r²SCAN+rVV10 of a compound with moments on an open d shell can be several times too narrow.", "r²SCAN+rVV10 can choose the wrong magnetic order, or give one to a crystal that really has none."], "caution": "Some of these results are doubtful; see the notes after them.", "values": {"exfoliation_energy_meV_per_Å2": 20.5, "exfoliation_energy_meV_per_atom": 64, "exfoliation_energy_from_a_better_stacking_meV_per_Å2": 21.3, "layer_band_gap_eV": 0.53, "layer_gap_is_direct": null, "layer_least_direct_gap_eV": 0.63, "layer_least_direct_gap_at": "a point near k = (0.43, 0.22)", "layer_band_gap_hse06_eV": 0.56, "layer_ionisation_energy_eV": 5.95, "layer_electron_affinity_eV": 5.43, "layer_magnetic_order": "antiferromagnetic", "layer_thickness_between_outermost_nuclei_Å": 3.15, "layer_strain_when_freed_percent": {"least": -0.3, "greatest": -0.2}, "layer_spacing_in_the_crystal_Å": 6.45, "shortest_contact_between_layers_Å": 3.81}, "structure": {"free_layer": {"layer_group_in_its_standard_setting": "cm2m", "cell": {"a": 5.661, "b": 6.642, "gamma": 90.0}, "columns": ["element", "x", "y", "height_Å", "moment_within_its_sphere_μB"], "atoms": [["Cr", 0.0814, 0.0, 0.0, 2.18], ["Cr", 0.0814, 0.5, 0.0, -2.18], ["Cr", 0.5814, 0.25, 0.0, 2.18], ["Cr", 0.5814, 0.75, 0.0, -2.18], ["Se", 0.4167, 0.0, -1.573, -0.07], ["Se", 0.4167, 0.5, -1.573, 0.07], ["Se", 0.9167, 0.25, -1.573, -0.07], ["Se", 0.9167, 0.75, -1.573, 0.07], ["Se", 0.4167, 0.0, 1.573, -0.07], ["Se", 0.4167, 0.5, 1.573, 0.07], ["Se", 0.9167, 0.25, 1.573, -0.07], ["Se", 0.9167, 0.75, 1.573, 0.07]], "relaxed_in": "r²SCAN+rVV10"}, "bulk_crystal": {"cell": {"a": 3.304, "c": 12.893}, "sites": [["Cr", "2b", 0, 0, 0.25], ["Se", "4f", "1/3", "2/3", 0.1284]], "relaxed_in": "r²SCAN+rVV10", "starting_structure": "a calculated one from the Alexandria database"}}, "ground_state": {"method": "r²SCAN+rVV10", "program": "dft", "energy_above_hull_meV_per_atom": 153, "magnetic_order": "antiferromagnetic"}, "notes_on_the_results": {"notes": ["By an estimate from runs of rigid layers, the crystal would gain 0.8 meV/Å² by sliding its layers to another stacking.", "The layer's gap comes out indirect, with its valence top at a point near k = (0.43, 0.11) and its conduction bottom at a point near k = (0.43, 0.5), but by under 0.1 eV, too little for the method to settle.", "In HSE06, by the DFT code, at the same positions and without spin–orbit coupling, the layer's gap is 0.56 eV. The crystal's gap in HSE06 is 0.41 eV.", "The cell given is the layer's magnetic one, with 4 times the area of its chemical cell.", "The remaining notes are on the crystal's structure and ground state.", "Another structure of this formula, one from the Materials Project in space group P-3m1, lies 110 meV per atom below the crystal.", "A non-collinear magnetic order, of which none was calculated, is likely to be lower.", "In its magnetic order, a distortion strains the crystal by up to 0.8% and shifts atoms by up to 0.01 Å, which is averaged out in the structure that is given."]}, "run_times": {"this_property": ["r²SCAN+rVV10 single point, 5 runs (24 atoms, 90 k-points, spin-polarised): 23 to 39 s each on 16 vCPUs (AMD EPYC), summing to 2.5 min.", "r²SCAN+rVV10 single point, 2 runs (12 atoms, 30 k-points, spin-polarised, cell with vacuum): 30 to 36 s each on 4 vCPUs (AMD EPYC).", "r²SCAN+rVV10 relaxation in a fixed cell, 4 runs (12 atoms, 30 k-points, spin-polarised, cell with vacuum): from 13 s (3 steps) to 18 s (4 steps) on 16 vCPUs (AMD EPYC), summing to 60 s.", "r²SCAN+rVV10 single point with band energies, 2 runs (12 atoms, 30 k-points, spin-polarised, cell with vacuum): 29 s (bands at 42 k-points) and 35 s (bands at 60 k-points) on 16 vCPUs (AMD EPYC).", "HSE06 single point with band energies (12 atoms, 12 k-points, bands at 9 k-points, spin-polarised, cell with vacuum): 2.0 min on 16 vCPUs (AMD EPYC).", "HSE06 single point with band energies (24 atoms, 18 k-points, bands at 7 k-points, spin-polarised): 64 s on 32 vCPUs (AMD EPYC).", "PBEsol+U single point, 8 runs (spin-polarised): from 9 s (12 atoms, 9 k-points, cell with vacuum) to 20 s (24 atoms, 8 k-points) on 4 vCPUs (AMD EPYC), summing to 1.9 min.", "PBEsol+U search for the lowest filling of the orbitals, 2 runs (spin-polarised, light settings): 23 s (12 atoms, 9 k-points, cell with vacuum) and 23 s (24 atoms, 8 k-points) on 4 vCPUs (AMD EPYC).", "HSE06 single point, 2 runs (spin-polarised): 39 s (12 atoms, 12 k-points, cell with vacuum) and 57 s (24 atoms, 18 k-points) on 16 vCPUs (AMD EPYC).", "Together these used 3.0 vCPU-hours."]}}